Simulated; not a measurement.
{"formula": "CuGa3As2Se2", "space_group": "P-4m2", "property": "lattice thermal conductivity", "of": {"temperature_K": 300}, "method": {"name": "the phonons' Boltzmann equation with three-phonon, four-phonon and isotope scattering, and wave-like tunnelling between branches, on forces from r²SCAN", "program": "The DFT code, phono3py 4.13 and FourPhonon 1.3, with our own scripts for the force constants", "known_error": "In our test of r²SCAN near 300 K on 44 crystals that are bonded in three dimensions, it lay typically 13% above single crystals' measured values and 50% above polycrystals', and one in ten was off by a factor of 2."}, "notes": ["The crystal is taken as perfectly ordered, and any mixing of its elements on one kind of site, as in a solid solution, would usually lower the conductivity, and greatly if their masses differ widely.", "The conductivity is a mean over directions, for the perfect lattice as it is at 0 K, whether or not that survives to this temperature.", "The force constants were fitted to the forces in 140 randomly displaced supercells, without the long-range forces of Born charges, for which the crystal's gap in r²SCAN is too narrow.", "The strongest bonds set the cubic forces' share, which says little of a loosely held atom.", "The carriers' medians are weighted by the heat that each mode carries, and that of the free path needn't be the product of the other two. These medians follow whichever modes still carry the heat, so more scattering can raise them.", "Branches are counted from the lowest at each wavevector.", "The phonons' mesh has 1,445 wavevectors, and a listed mode's share of the heat is that of all its equivalent wavevectors together. The modes nearest Γ also stand for the longer waves that the mesh misses, so their shares, and those of the lowest frequencies, depend on the mesh.", "Tunnelling between branches is in the conductivity, and is left out of the shares of the heat and of the medians.", "The grains' walls are taken to scatter every phonon. The values by axis within one grain have the bulk crystal's tunnelling.", "An element's sites are numbered in the order in which the structure lists them.", "Wavevectors q are in the reciprocal axes of the conventional cell.", "The remaining notes are on the crystal's structure and ground state.", "r²SCAN puts Cu's and Ag's filled d levels too high, so such a compound's gap is typically 0.6 to 1.1 eV too narrow, and can close."], "values": {"conductivity_W_per_m_K": 11, "conductivity_by_axis_W_per_m_K": {"a": 12, "b": 12, "c": 7.3}, "isotopically_pure_conductivity_W_per_m_K": 11, "conductivity_in_100_nm_grains_W_per_m_K": 4.9, "conductivity_by_axis_within_one_100_nm_grain_W_per_m_K": {"a": 6.0, "b": 6.0, "c": 2.8}, "frequency_below_which_heat_is_carried_in_100_nm_grains_cm-1": {"50%": 68, "90%": 115}, "percent_of_heat_by_the_lowest_three_branches_in_100_nm_grains": 43, "lattice_thermal_diffusivity_mm2_per_s": 6.1, "isochoric_heat_capacity_MJ_per_m3_K": 1.74, "heat_carriers": {"median_free_path_nm": 140, "median_speed_km_per_s": 2.3, "median_lifetime_ps": 55, "percent_of_heat_capacity_that_carries_half_the_heat": 0.64}, "frequency_below_which_heat_is_carried_cm-1": {"50%": 38, "90%": 96}, "percent_of_heat_by_frequency_cm-1": {"0 to 20": 20, "20 to 40": 32, "40 to 60": 15, "60 to 80": 15, "80 to 100": 10, "100 to 120": 4, "over 120": 4}, "percent_of_heat_by_branch": {"1": 28, "2": 24, "3": 17, "4": 6, "5": 5, "6": 4, "7 to 24": 17}, "modes_that_carry_the_most_heat": [{"branch": 1, "at": "q = (1/17, 0, 0)", "equivalent_wavevectors": 4, "frequency_cm-1": 10, "speed_km_per_s": 2.1, "lifetime_ps": 1000, "percent_of_heat": 4.7}, {"branch": 3, "at": "q = (1/17, 0, 0)", "equivalent_wavevectors": 4, "frequency_cm-1": 24, "speed_km_per_s": 4.8, "lifetime_ps": 170, "percent_of_heat": 3.9}, {"branch": 2, "at": "q = (1/17, 0, 0)", "equivalent_wavevectors": 4, "frequency_cm-1": 15, "speed_km_per_s": 3.0, "lifetime_ps": 420, "percent_of_heat": 3.8}, {"branch": 3, "at": "q = (1/17, 0, 1/5)", "equivalent_wavevectors": 8, "frequency_cm-1": 38, "speed_km_per_s": 4.8, "lifetime_ps": 71, "percent_of_heat": 3.3}, {"branch": 1, "at": "q = (1/17, 0, 1/5)", "equivalent_wavevectors": 8, "frequency_cm-1": 17, "speed_km_per_s": 2.2, "lifetime_ps": 280, "percent_of_heat": 2.7}, {"branch": 1, "at": "q = (2/17, 1/17, 1/5)", "equivalent_wavevectors": 16, "frequency_cm-1": 28, "speed_km_per_s": 2.5, "lifetime_ps": 130, "percent_of_heat": 2.5}, {"branch": 2, "at": "q = (1/17, 0, 1/5)", "equivalent_wavevectors": 8, "frequency_cm-1": 20, "speed_km_per_s": 2.5, "lifetime_ps": 190, "percent_of_heat": 2.5}, {"branch": 3, "at": "q = (1/17, 1/17, 0)", "equivalent_wavevectors": 4, "frequency_cm-1": 31, "speed_km_per_s": 4.3, "lifetime_ps": 140, "percent_of_heat": 2.3}], "heat_capacity_weighted_anharmonic_linewidth_percent_of_frequency": 1.2, "cubic_forces_at_classical_thermal_displacements_percent_of_harmonic": 19, "four_phonon_percent_of_heat_carrying_phonons_scattering": 12, "tunnelling_percent_of_conductivity": 1}, "structure": {"cell": {"a": 3.976, "c": 11.282}, "sites": [["Cu", "1a", 0, 0, 0], ["Ga", "1d", 0, 0, 0.5], ["Ga", "2f", 0.5, 0.5, 0.2484], ["As", "2g", 0, 0.5, 0.3737], ["Se", "2g", 0, 0.5, 0.8801]], "relaxed_in": "r²SCAN", "starting_structure": "a calculated one, made by putting other elements into a structure from the Materials Project or the Crystallography Open Database and relaxing it with the learned potential PET-OMat"}, "ground_state": {"method": "r²SCAN", "program": "dft", "energy_above_hull_meV_per_atom": 9, "magnetic_order": "none"}, "notes_on_the_results": {"notes": ["The conductivity would be 14% higher without four-phonon scattering, and 2% lower in the relaxation-time approximation.", "Our own correction for the longest sound waves, which phono3py's mesh samples poorly, gives 13% of the conductivity.", "By the fitted force constants, the lowest optical mode at Γ is 58 cm⁻¹, moving the atoms mostly perpendicular to c, with 45% of its kinetic energy on Cu, 31% on Se, 13% on Ga and 11% on As; and the lowest mode of the waves that double the cell, at Z, is 38 cm⁻¹, moving the atoms mostly perpendicular to c, with 44% of its kinetic energy on Ga (26% on Ga2 and 18% on Ga1), 37% on As and 12% on Se. Under 40 cm⁻¹ the fit can be off by tens of cm⁻¹, and can hide a weak instability.", "A separate calculation of its harmonic spectrum, by frozen waves, found no imaginary mode at its own wavevectors."]}, "run_times": {"this_property": ["Drawing of randomly displaced supercells: 1 s on 4 vCPUs (AMD EPYC).", "r²SCAN single point, 144 runs: from 15 s (24 atoms, 28 k-points) to 71 s (40 atoms, 42 k-points) on 16 vCPUs (AMD EPYC), summing to 73 min.", "phono3py and FourPhonon, phonon Boltzmann transport with three-phonon scattering and randomly sampled four-phonon processes, after a fit of force constants to given forces (8 atoms, 1,445 three-phonon q-points): 4.3 min on 16 vCPUs (Intel Xeon).", "Together these used 21 vCPU-hours."]}}